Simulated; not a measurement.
{"formula": "CaGe2O5", "space_group": "C2/c", "property": "electronic permittivity and Born charges", "method": {"name": "HSE06 perturbation theory, with the ions held, on the structure from r²SCAN", "program": "dft", "known_error": "In our tests of HSE06 on 19 crystals without moments, the electronic permittivity was typically 2% from the measured one, and at worst 35% too low."}, "notes": ["The indices and the reflectance, at normal incidence, hold well below the gap and above the vibrations, and the polarisability is by Clausius and Mossotti's relation. A single permittivity is a mean over directions, and the single index and the reflectance follow from the mean electronic permittivity. The principal indices are listed lowest first, and the birefringence is their spread.", "Tensors have x along a and y in the plane of a and b, and a Born tensor is that of the atom at its site's listed position, with a row for each direction of the field. An element's sites are numbered in the structure's order.", "The structure's stability wasn't tested in HSE06.", "The remaining notes are on the crystal's structure and ground state.", "A measured crystal that otherwise matches it is reported with a distortion to a lower symmetry, which the calculated one lacks.", "The gap in r²SCAN is typically 20 to 30% too narrow, by our tests."], "values": {"electronic_permittivity": 3.39, "refractive_index": 1.84, "principal_refractive_indices": [1.81, 1.848, 1.863], "birefringence": 0.053, "reflectance_below_the_gap": 0.088, "electronic_polarisability_Å3_per_formula_unit": 9.64, "electronic_permittivity_tensor": [[3.28, 0, 0.04], [0, 3.47, 0], [0.04, 0, 3.41]], "born_charges_e": [{"site": "Ca", "mean": 2.46, "tensor": [[2.45, 0, 0.11], [0, 2.65, 0], [0.06, 0, 2.28]]}, {"site": "Ge1", "mean": 4.32, "tensor": [[4.27, 0.36, -0.22], [0.4, 4.31, -0.1], [0.44, 0.02, 4.37]]}, {"site": "Ge2", "mean": 3.3, "tensor": [[3.13, 0, 0.4], [0, 3.55, 0], [-0.14, 0, 3.2]]}, {"site": "O1", "mean": -2.07, "tensor": [[-1.62, 0, 0.55], [0, -1.93, 0], [0.46, 0, -2.64]]}, {"site": "O2", "mean": -2.0, "tensor": [[-1.79, 0.21, 0.12], [0.19, -2.35, -0.46], [0.12, -0.46, -1.87]]}, {"site": "O3", "mean": -2.0, "tensor": [[-2.33, -0.48, -0.55], [-0.44, -1.94, -0.22], [-0.53, -0.28, -1.74]]}]}, "structure": {"cell": {"a": 6.559, "b": 8.786, "c": 6.887, "beta": 113.22}, "sites": [["Ca", "4e", 0, 0.3291, 0.25], ["Ge", "4a", 0, 0, 0], ["Ge", "4e", 0, 0.685, 0.25], ["O", "4e", 0, 0.0689, 0.25], ["O", "8f", 0.1055, 0.2019, 0.6017], ["O", "8f", 0.1934, 0.44, 0.9266]], "relaxed_in": "r²SCAN", "starting_structure": "a calculated one from the Materials Project"}, "ground_state": {"method": "r²SCAN", "program": "dft", "energy_above_hull_meV_per_atom": 0, "magnetic_order": "none"}, "notes_on_the_results": {"notes": ["The field's k-mesh was a little too coarse. So the response is corrected by two thirds of the change that r²SCAN shows from that mesh to a converged one, since HSE06's electronic permittivity changed by about that share in our tests. Uncorrected, its mean is 3.36."]}, "run_times": {"this_property": ["HSE06 single point (16 atoms, 16 k-points): 19 s on 16 vCPUs (AMD EPYC).", "HSE06 DFPT permittivity and Born charges with their ground state (16 atoms, 16 k-points): 3.9 min on 16 vCPUs (AMD EPYC).", "r²SCAN DFPT permittivity and Born charges with their ground state (16 atoms, 16 k-points): 42 s on 4 vCPUs (AMD EPYC).", "r²SCAN DFPT permittivity and Born charges with their ground state (16 atoms, 48 k-points, 360-point k-mesh for the field's response in a reduced basis): 99 s on 16 vCPUs (AMD EPYC).", "Together these used 97 vCPU-minutes."]}}